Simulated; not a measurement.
{"formula": "BaAlF5", "space_group": "P2_12_12_1", "property": "lattice thermal conductivity", "of": {"temperature_K": 300}, "method": {"name": "the phonons' Boltzmann equation with three-phonon, four-phonon and isotope scattering, and wave-like tunnelling between branches, on forces from r²SCAN", "program": "The DFT code, phono3py 4.13 and FourPhonon 1.3, with our own scripts for the force constants", "known_error": "In our test of r²SCAN near 300 K on 44 crystals that are bonded in three dimensions, it lay typically 13% above single crystals' measured values and 50% above polycrystals', and one in ten was off by a factor of 2."}, "notes": ["The conductivity is a mean over directions, for the perfect lattice as it is at 0 K, whether or not that survives to this temperature.", "The force constants were fitted to the forces in 70 randomly displaced supercells, with Born charges found by perturbation theory with r²SCAN.", "The strongest bonds set the cubic forces' share, which says little of a loosely held atom.", "The carriers' medians are weighted by the heat that each mode carries, and that of the free path needn't be the product of the other two. These medians follow whichever modes still carry the heat, so more scattering can raise them.", "Branches are counted from the lowest at each wavevector.", "The phonons' mesh has 189 wavevectors, and a listed mode's share of the heat is that of all its equivalent wavevectors together. The modes nearest Γ also stand for the longer waves that the mesh misses, so their shares, and those of the lowest frequencies, depend on the mesh.", "Tunnelling between branches is in the conductivity, and is left out of the shares of the heat and of the medians.", "The grains' walls are taken to scatter every phonon. The values by axis within one grain have the bulk crystal's tunnelling.", "An element's sites are numbered in the order in which the structure lists them.", "Wavevectors q are in the reciprocal axes of the conventional cell.", "The remaining notes are on the crystal's structure and ground state.", "The gap of a halide in r²SCAN is typically 25 to 35% too narrow, by our tests."], "values": {"conductivity_W_per_m_K": 1.6, "conductivity_by_axis_W_per_m_K": {"a": 1.9, "b": 1.5, "c": 1.4}, "isotopically_pure_conductivity_W_per_m_K": 1.6, "conductivity_in_100_nm_grains_W_per_m_K": 1.4, "conductivity_by_axis_within_one_100_nm_grain_W_per_m_K": {"a": 1.7, "b": 1.3, "c": 1.2}, "frequency_below_which_heat_is_carried_in_100_nm_grains_cm-1": {"50%": 53, "90%": 325}, "percent_of_heat_by_the_lowest_three_branches_in_100_nm_grains": 55, "lattice_thermal_diffusivity_mm2_per_s": 0.64, "isochoric_heat_capacity_MJ_per_m3_K": 2.52, "heat_carriers": {"median_free_path_nm": 12, "median_speed_km_per_s": 2.2, "median_lifetime_ps": 4.4, "percent_of_heat_capacity_that_carries_half_the_heat": 0.88}, "frequency_below_which_heat_is_carried_cm-1": {"50%": 46, "90%": 299}, "percent_of_heat_by_frequency_cm-1": {"0 to 50": 54, "50 to 100": 27, "100 to 150": 4, "150 to 200": 2, "200 to 250": 1, "250 to 300": 1, "300 to 350": 3, "350 to 400": 2, "400 to 450": 1, "over 450": 4}, "percent_of_heat_by_branch": {"1": 27, "2": 23, "3": 11, "4": 5, "5": 9, "6": 1, "7 to 84": 23}, "modes_that_carry_the_most_heat": [{"branch": 2, "at": "q = (0, 0, 1/3)", "equivalent_wavevectors": 2, "frequency_cm-1": 20, "speed_km_per_s": 2.4, "lifetime_ps": 33, "percent_of_heat": 3.4}, {"branch": 1, "at": "q = (0, 1/7, 0)", "equivalent_wavevectors": 2, "frequency_cm-1": 20, "speed_km_per_s": 2.4, "lifetime_ps": 31, "percent_of_heat": 3.2}, {"branch": 1, "at": "q = (1/9, 0, 0)", "equivalent_wavevectors": 2, "frequency_cm-1": 19, "speed_km_per_s": 2.5, "lifetime_ps": 30, "percent_of_heat": 2.9}, {"branch": 2, "at": "q = (1/9, 1/7, 0)", "equivalent_wavevectors": 4, "frequency_cm-1": 28, "speed_km_per_s": 2.3, "lifetime_ps": 17, "percent_of_heat": 2.6}, {"branch": 1, "at": "q = (1/9, 1/7, 1/3)", "equivalent_wavevectors": 8, "frequency_cm-1": 29, "speed_km_per_s": 2.2, "lifetime_ps": 10, "percent_of_heat": 2.6}, {"branch": 1, "at": "q = (0, 0, 1/3)", "equivalent_wavevectors": 2, "frequency_cm-1": 19, "speed_km_per_s": 2.2, "lifetime_ps": 30, "percent_of_heat": 2.6}, {"branch": 2, "at": "q = (1/9, 0, 1/3)", "equivalent_wavevectors": 4, "frequency_cm-1": 31, "speed_km_per_s": 2.8, "lifetime_ps": 11, "percent_of_heat": 2.4}, {"branch": 1, "at": "q = (1/9, 0, 1/3)", "equivalent_wavevectors": 4, "frequency_cm-1": 29, "speed_km_per_s": 2.6, "lifetime_ps": 11, "percent_of_heat": 2.1}], "heat_capacity_weighted_anharmonic_linewidth_percent_of_frequency": 2.9, "cubic_forces_at_classical_thermal_displacements_percent_of_harmonic": 16, "four_phonon_percent_of_heat_carrying_phonons_scattering": 9, "tunnelling_percent_of_conductivity": 19}, "structure": {"cell": {"a": 4.873, "b": 5.625, "c": 13.695}, "sites": [["Ba", "4a", 0.2272, 0.1592, 0.3422], ["Al", "4a", 0.1787, 0.1492, 0.0841], ["F", "4a", 0.0269, 0.8444, 0.4988], ["F", "4a", 0.0495, 0.8999, 0.0197], ["F", "4a", 0.1074, 0.6492, 0.3318], ["F", "4a", 0.15, 0.0484, 0.667], ["F", "4a", 0.2008, 0.5954, 0.6483]], "relaxed_in": "r²SCAN", "starting_structure": "a measured one from the Crystallography Open Database"}, "ground_state": {"method": "r²SCAN", "program": "dft", "energy_above_hull_meV_per_atom": 0, "magnetic_order": "none"}, "notes_on_the_results": {"notes": ["The conductivity would be 8% higher without four-phonon scattering, and unchanged in the relaxation-time approximation.", "Our own correction for the longest sound waves, which phono3py's mesh samples poorly, gives 14% of the conductivity.", "Tunnelling isn't calculated again for the mean values without four-phonon scattering, with one isotope of each element and in grains, but is held at 0.31 W/(m K).", "By the fitted force constants, the lowest optical mode at Γ is 42 cm⁻¹, with 48% of its kinetic energy on F (12% on F2 and 12% on F1), 39% on Ba and 13% on Al; and the lowest mode of the waves that double the cell, at q = (0, 0, 1/2), is 27 cm⁻¹, with 49% of its kinetic energy on Ba, 40% on F and 11% on Al. Under 40 cm⁻¹ the fit can be off by tens of cm⁻¹, and can hide a weak instability.", "A separate calculation of its harmonic spectrum, by frozen waves, found no imaginary mode at its own wavevectors."]}, "run_times": {"this_property": ["Drawing of randomly displaced supercells: 3 s on 4 vCPUs (AMD EPYC).", "r²SCAN single point, 74 runs: from 9 s (112 atoms, 2 k-points) to 42 s (140 atoms, 6 k-points) on 16 vCPUs (AMD EPYC), summing to 22 min.", "r²SCAN DFPT permittivity and Born charges with their ground state (28 atoms, 24 k-points, further k-points of its own for the field's response): 63 s on 4 vCPUs (Intel Xeon 6975P-C).", "phono3py and FourPhonon, phonon Boltzmann transport with three-phonon scattering and randomly sampled four-phonon processes, after a fit of force constants to given forces (28 atoms, 189 three-phonon q-points): 7.6 min on 16 vCPUs (AMD EPYC).", "Together these used 8.0 vCPU-hours."]}}